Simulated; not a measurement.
{"material": "amorphous Si₆₆B₂₇Ba₇ oxynitride with 19% N", "nominal_atomic_percent": {"B": 10.23, "Ba": 2.65, "N": 11.8, "O": 50.31, "Si": 25.01}, "how_its_cells_were_made": "The learned potential PET-MAD-S 1.6 cooled 6 melts of about 100 atoms (starting temperature 3900 to 4500 K) at 110 to 120 K/ps, with its pressure corrected to DFT's, to 45% of their starting temperature, and then to 300 K in a few ps. VASP, in r²SCAN+rVV10 without spin, then relaxed each glass's atoms and volume at 0 K. Springs kept the hot anions from pairing. So fast a quench leaves more disorder than a real glass has, and the composition may really crystallise or unmix.", "caution": "Some of these results are doubtful; see the notes after them.", "cell": "Number 4 of 6. One cell's values scatter about the glass's.", "atoms_in_the_cell": {"B": 10, "Ba": 3, "N": 12, "O": 50, "Si": 25}, "structure": {"method": "A learned potential's quench, last relaxed in r²SCAN+rVV10 by our DFT code.", "cubic_cell_side_angstrom": 11.087, "positions_angstrom": {"B": [[5.29, 9.37, 10.25], [1.61, 3.17, 3.54], [10.28, 4.15, 6.84], [8.82, 2.85, 7.75], [2.1, 8.0, 0.5], [0.58, 0.87, 3.06], [2.81, 1.25, 5.7], [3.95, 7.82, 3.93], [5.2, 0.82, 5.62], [0.06, 6.93, 8.34]], "Ba": [[10.87, 4.85, 10.95], [9.43, 5.88, 4.03], [10.65, 0.21, 7.79]], "N": [[7.86, 3.06, 8.81], [2.78, 7.6, 7.06], [2.37, 4.07, 4.3], [10.75, 8.3, 3.73], [5.61, 3.97, 10.01], [4.01, 1.19, 6.41], [0.73, 2.29, 3.26], [6.13, 3.61, 1.64], [5.27, 10.92, 4.63], [6.23, 1.71, 6.03], [7.72, 3.38, 4.23], [1.17, 2.53, 0.06]], "O": [[10.5, 6.45, 1.76], [10.28, 9.03, 1.09], [8.09, 0.5, 8.99], [3.14, 3.09, 9.2], [6.63, 1.67, 10.94], [9.71, 9.75, 5.78], [10.61, 0.28, 10.84], [1.52, 8.01, 1.71], [1.81, 2.15, 6.13], [7.97, 9.59, 7.68], [10.16, 3.31, 7.94], [6.65, 9.88, 2.64], [4.03, 10.38, 2.38], [3.35, 8.94, 4.44], [8.11, 10.21, 0.0], [0.16, 8.06, 7.62], [5.36, 6.04, 0.63], [8.47, 7.35, 6.48], [1.65, 8.73, 10.51], [9.23, 5.03, 6.65], [7.78, 5.05, 10.98], [7.29, 9.16, 5.07], [9.87, 6.48, 8.7], [3.82, 5.71, 8.78], [1.09, 9.63, 5.83], [3.68, 6.59, 4.48], [6.38, 9.39, 9.45], [7.38, 5.71, 8.45], [1.87, 9.96, 8.21], [0.17, 4.18, 5.92], [2.46, 4.78, 6.9], [4.95, 3.73, 7.44], [5.59, 1.42, 8.63], [4.83, 7.94, 2.87], [7.88, 0.6, 4.39], [3.18, 7.21, 0.26], [5.12, 4.38, 4.06], [1.1, 6.1, 8.68], [2.13, 0.17, 10.49], [4.07, 9.66, 9.69], [7.18, 5.53, 2.62], [3.4, 5.36, 2.27], [8.72, 2.19, 6.54], [4.0, 2.31, 0.45], [9.59, 9.41, 9.49], [0.0, 0.05, 4.01], [2.69, 0.49, 4.54], [5.38, 9.04, 0.49], [2.88, 4.67, 0.0], [1.0, 0.33, 1.86]], "Si": [[0.96, 0.89, 0.32], [3.75, 10.46, 3.99], [9.71, 9.99, 11.05], [6.64, 5.16, 1.11], [11.0, 7.97, 2.12], [1.76, 3.77, 5.89], [5.54, 2.8, 0.29], [6.54, 4.04, 3.29], [8.35, 9.0, 6.28], [6.85, 10.44, 4.15], [2.71, 3.03, 10.79], [3.7, 5.12, 3.81], [7.02, 1.62, 9.36], [7.93, 9.93, 9.36], [4.31, 4.18, 8.88], [7.66, 2.04, 5.2], [5.15, 2.14, 7.25], [2.49, 9.89, 9.73], [3.75, 5.82, 0.78], [7.17, 4.49, 9.52], [2.59, 6.17, 7.8], [10.97, 9.63, 4.68], [8.67, 6.23, 7.62], [5.25, 9.31, 2.04], [1.62, 8.73, 7.08]]}}, "density": {"method": "The volume that VASP's r²SCAN+rVV10 gave after the learned potential's quench.", "known_error": "It was 4% from the measured density (root mean square) in 45 oxide glasses and dense films.", "g_per_cm3": 2.67}, "thermal_conductivity": {"method": "Calculated by the harmonic theory of Allen and Feldman, in r²SCAN+rVV10 without spin, by our plane-wave PAW DFT code. That relaxed the cell's atoms again at its volume, to 0.003 eV/Å, and found its force constants by perturbation theory, at 500 eV and Γ. They were interpolated to 4×4×4 wavevectors, with the long-ranged forces of the Born charges. A mode's diffusivity sums its couplings to the others by the heat flux, and we gave that sum's delta function a Gaussian's standard deviation of 1.6 meV, which is four spacings of the lower half of the modes. The modes have Bose–Einstein statistics, and the structure is frozen at every temperature. Anharmonicity, the long free paths of sound waves, any electrons' heat and a film's interfaces are left out.", "known_error": "It usually reads low, and it failed its check on films. For about 55 bulk oxide glasses at room temperature, it gave a median 0.8 of the measured value, and 0.65 to 1.1 for eight in ten. About a quarter of those were measured as diffusivities, which we multiplied by our own heat capacities. For 19 oxide and nitride films the median was 0.8 too, but that range was 0.5 to 1.6, and it predicted the changes between one laboratory's films no better than assuming none. In–Zn and In–Ga–Zn oxides read 0.45 to 0.75, and no oxide of Hf or Zr could be checked. Other temperatures are nearly unchecked, and the cold values can be much lower still, as Si₃N₄'s was at 100 K.", "at_300_k_w_per_m_k": 0.748, "along_x_y_and_z_at_300_k_w_per_m_k": [0.706, 0.696, 0.843], "by_temperature_w_per_m_k": {"100 K": 0.349, "150 K": 0.5, "200 K": 0.609, "250 K": 0.688, "300 K": 0.748, "400 K": 0.831, "500 K": 0.883, "600 K": 0.917}}, "dielectric_response": {"method": "Perturbation theory in r²SCAN+rVV10 by our DFT code, on a shifted 2×2×2 mesh, with the ions' part from the harmonic modes at Γ. One soft mode can dominate that part in a cell.", "known_error": "These weren't themselves checked against measurements. In 356 oxide cells both constants were a median 2% above those of a method in VASP, whose static constant erred by about 25% against measured oxides. That one was 1.6 to 1.8 times too high for five of nine films with much La or Zr, and only 0.4 to 0.6 of the four highest measured constants, those of Nb₂O₅, SrTa₂O₆, LaLuO₃ and a bismuth borate.", "electronic_dielectric_constant": 2.55, "static_dielectric_constant": 5.51, "mean_born_charges_e": {"B": 2.08, "Ba": 2.63, "N": -1.93, "O": -1.7, "Si": 3.18}}, "notes_on_the_results": {"caution": ["In this cell, as last relaxed in r²SCAN+rVV10 by our DFT code, boron has only two neighbours within 2 Å at 1 of 10 sites. The learned potential's fast quench often leaves such atoms, which a real glass needn't have. In r²SCAN+rVV10, cells with them typically have a harmonic mode at 1,800 to 2,100 cm⁻¹, which cells without them lack."]}, "run_times": ["r²SCAN+rVV10 relaxation, perturbation theory with a field and Allen–Feldman sums in our DFT code (100 atoms): 362 s on 16 vCPUs (AMD EPYC)."]}